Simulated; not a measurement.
{"formula": "CoPt2", "space_group": "I4/mmm", "property": "electric field gradients and quadrupole couplings", "method": {"name": "r²SCAN", "program": "dft", "known_error": "These runs use the DFT code's usual PAW data, as the ground state did."}, "notes": ["The gradients are for atoms at rest. Vzz is the tensor's principal value of largest size. A coupling is the size of eQVzz/h, for the isotope's tabulated quadrupole moment Q (Stone, IAEA, INDC(NDS)-0833, 2021).", "Spin–orbit coupling is left out, which can move the gradients at and beside Pt. In our tests it moved some heavy elements' by next to nothing, and Bi's in Bi₂Se₃ by over half.", "We haven't compared a gradient at Pt with measurement, so the known error doesn't cover it.", "The gradients are those of the magnetic state, whose order, uneven filling of the orbitals or slight distortion can give a site a gradient or an asymmetry that the structure's symmetry forbids. Where it makes a site's atoms differ, the largest is given. An NQR line leaves out the hyperfine field of that order, which would split it.", "The remaining notes are on the crystal's structure and ground state.", "r²SCAN can give a metal moments that are too large, or that the real one lacks, and can choose the wrong order."], "caution": "Some of these results are doubtful; see the notes after them.", "structure": {"cell": {"a": 2.712, "c": 11.438}, "sites": [["Co", "2a", 0, 0, 0], ["Pt", "4e", 0, 0, 0.3426]], "relaxed_in": "r²SCAN", "starting_structure": "a calculated one from the Alexandria database"}, "values": {"sites": {"Co": {"Vzz_1e21_V_per_m2": -6.32, "asymmetry": 0.0, "isotope": "59Co", "quadrupole_coupling_size_MHz": 64.1, "highest_NQR_line_MHz": 13.7}, "Pt": {"Vzz_1e21_V_per_m2": 7.24, "asymmetry": 0.0, "Vzz_axis": "along c"}}}, "ground_state": {"method": "r²SCAN", "program": "dft", "energy_above_hull_meV_per_atom": 0, "magnetic_order": "ferromagnetic"}, "notes_on_the_results": {"notes": ["By Löwdin's projections in the DFT code, Pt's d orbitals hold 9.02 electrons, and dxy + dx²−y² − (dxz + dyz)/2 − dz² is −0.05, with z along the axis of Vzz. These counts move charge from anions to cations, so they compare only between sites with like neighbours, and to about 0.03 electron. A positive imbalance makes Vzz more positive, but uneven p orbitals, which aren't counted, often outweigh it.", "The gradient at Pt is what is left of large parts that cancel.", "At Co, a coarser mesh of k-points may change the gradient by up to a quarter, or by 0.04 × 10²¹ V/m² where it is small."]}, "run_times": {"this_property": ["r²SCAN single point with electric field gradients (3 atoms, 24,696 k-points, spin-polarised): 88 s on 16 vCPUs (Intel Xeon).", "r²SCAN single point with electric field gradients on a coarser k-mesh as a check, 3 runs (3 atoms, 9,000 k-points, spin-polarised): 92 s to 1.9 min each on 4 vCPUs (Intel Xeon), summing to 5.3 min.", "r²SCAN search for the lowest filling of the orbitals with electric field gradients on a coarser k-mesh as a check (3 atoms, 9,000 k-points, spin-polarised): 3.3 min on 4 vCPUs (Intel Xeon).", "r²SCAN single point (3 atoms, 4,608 k-points, spin-polarised): 38 s on 4 vCPUs (AMD EPYC).", "Together these used 60 vCPU-minutes."]}}